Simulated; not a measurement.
{"formula": "SrSO3", "space_group": "Pnma", "property": "electric field gradients and quadrupole couplings", "method": {"name": "r²SCAN", "program": "our DFT code", "known_error": "In our tests on 74 crystals, 83 quadrupole couplings of various elements lay typically 10% from the measured ones, and within 25% four times in five, though small ones can be far off."}, "notes": ["The gradients are for atoms at rest. Vzz is the tensor's principal value of largest size. A coupling is the size of eQVzz/h, for the isotope's tabulated quadrupole moment Q (Stone, IAEA, INDC(NDS)-0833, 2021). A site's number counts its element's sites in the structure's order.", "The remaining notes are on the crystal's structure and ground state.", "The gap in r²SCAN is typically 20 to 30% too narrow, by our tests."], "caution": "The crystal's structure or ground state is in some doubt; see the notes after the results.", "structure": {"cell": {"a": 12.094, "b": 5.272, "c": 4.437}, "sites": [["Sr", "4c", 0.1388, 0.25, 0.0525], ["S", "4c", 0.4143, 0.25, 0.0083], ["O", "4c", 0.4377, 0.25, 0.6676], ["O", "8d", 0.1621, 0.5212, 0.5554]], "relaxed_in": "r²SCAN", "starting_structure": "a guess, made by putting other elements into another crystal's structure, and relaxing or resizing it with learned potentials"}, "values": {"sites": {"Sr": {"Vzz_1e21_V_per_m2": -3.39, "asymmetry": 0.14, "isotope": "87Sr", "quadrupole_coupling_size_MHz": 25.0, "highest_NQR_line_MHz": 4.16}, "S": {"Vzz_1e21_V_per_m2": -20.4, "asymmetry": 0.01, "isotope": "33S", "quadrupole_coupling_size_MHz": 34.2, "highest_NQR_line_MHz": 17.1}, "O1": {"Vzz_1e21_V_per_m2": 12.0, "asymmetry": 0.21, "Vzz_axis": "towards a neighbouring S", "isotope": "17O", "quadrupole_coupling_size_MHz": 7.42, "highest_NQR_line_MHz": 2.21}, "O2": {"Vzz_1e21_V_per_m2": 12.1, "asymmetry": 0.05, "Vzz_axis": "towards a neighbouring S", "isotope": "17O", "quadrupole_coupling_size_MHz": 7.48, "highest_NQR_line_MHz": 2.24}}}, "ground_state": {"method": "r²SCAN", "program": "our DFT code", "energy_above_hull_meV_per_atom": 71, "magnetic_order": "none"}, "notes_on_the_results": {"notes": ["By Löwdin's projections, O1's p orbital along the axis of Vzz holds 1.43 electrons, and the two across it 1.77 each on average; O2's p orbital along the axis of Vzz holds 1.43 electrons, and the two across it 1.77 each on average. These counts move charge from anions to cations, so they compare only between sites with like neighbours, and to about 0.03 electron. In our tests such counts followed large changes of a gradient, but not always those of about 10%.", "The remaining notes are on the crystal's structure and ground state.", "Only estimates put some other structures of this formula higher, so one may still be lower. They rest partly on a stored DFT result in ABINIT's r²SCAN, shifted by a fit to the scale of our DFT code's r²SCAN, and partly on a structure that a learned potential relaxed, and DFT didn't."]}, "run_times": {"this_property": ["Our DFT code, r²SCAN single point with electric field gradients (20 atoms, 189 k-points): 11 s on 16 vCPUs (AMD EPYC).", "Our DFT code, r²SCAN single point (20 atoms, 189 k-points): 9 s on 16 vCPUs (AMD EPYC).", "Together these used 5.3 vCPU-minutes."]}}